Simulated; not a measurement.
{"formula": "YMnInTe3", "space_group": "Pnma", "property": "orbital make-up of the electronic states", "method": {"name": "r²SCAN+rVV10, with Löwdin's projections of the states", "program": "our DFT code", "known_error": "In our tests on 61 crystals, our DFT code and VASP agreed within 0.05 eV on a centre and 1 point on a share nine times in ten, but another choice of orbitals often changes a share by 10 to 60% of itself, and typically moves a centre by 0.1 eV, or by 0.3 for an early metal's d and 0.7 for a metal's p."}, "notes": ["Our DFT code projects the states on free atoms' orbitals, made orthogonal by Löwdin's method, and our own script averages over energy, so counts and shares are approximate.", "A shell's centre is the mean energy of the middle 80% of its filled states, over all its element's atoms, and its marks are the means around their 10% and 90% points. Its count includes its share of the bonds, so a formally empty shell has one too.", "Energies are from the valence-band top, and states are counted down to −12 eV, or −17 for Y 4d, In 5s, In 5p, Te 5s and Te 5p. A shell may have gaps between its marks, so its centre is a mean and needn't be a level. Weight in a distant band can pull a mark far out, and the centre too.", "The shares of the highest filled and the lowest empty state are means over any states that are degenerate with them. Those within 0.3 eV can differ, since a flatter band nearby can outweigh that state.", "The rest of the states lies in shells that aren't named, such as most elements' outer s, or in no orbital, as between the atoms. Most metals' empty p shells aren't projected on, so their neighbours' counts and shares take in part of that weight.", "The d shell of Y is wide enough to take in part of the neighbours' states, so its weight in the filled states can be too high.", "These states are calculated without spin–orbit coupling, which would split In 5p and Te 5p.", "The remaining notes are on the crystal's structure and ground state.", "Without a U, the gap in r²SCAN+rVV10 of a compound with moments on an open d shell can be several times too narrow.", "r²SCAN+rVV10 can choose the wrong magnetic order, or give one to a crystal that really has none."], "structure": {"cell": {"a": 11.574, "b": 4.349, "c": 14.983}, "sites": [["Y", "4c", 0.0142, 0.25, 0.2456], ["Mn", "4c", 0.2377, 0.25, 0.7135], ["In", "4c", 0.2719, 0.25, 0.0056], ["Te", "4c", 0.0435, 0.25, 0.6147], ["Te", "4c", 0.2623, 0.25, 0.3252], ["Te", "4c", 0.4257, 0.25, 0.6083]], "relaxed_in": "r²SCAN+rVV10", "starting_structure": "a calculated one from the Open Quantum Materials Database"}, "values": {"filled_shells": {"Y 4d": {"electrons_per_atom": 1.9, "centre_eV": null, "lower_mark_eV": null, "upper_mark_eV": -1.0}, "Mn 3d": {"electrons_per_atom": 5.4, "centre_eV": -3.36, "lower_mark_eV": -4.2, "upper_mark_eV": -1.5}, "In 5s": {"electrons_per_atom": 1.9, "centre_eV": -3.4, "lower_mark_eV": -5.3, "upper_mark_eV": -0.6}, "In 5p": {"electrons_per_atom": 1.1, "centre_eV": null, "lower_mark_eV": null, "upper_mark_eV": -1.5}, "Te 5s": {"electrons_per_atom": 1.8, "centre_eV": -10.93, "lower_mark_eV": -11.5, "upper_mark_eV": -8.8}, "Te 5p": {"electrons_per_atom": 4.6, "centre_eV": -2.44, "lower_mark_eV": -4.4, "upper_mark_eV": -0.9}}, "shares_within_0.3_eV_of_the_valence_band_top_percent": {"Te 5p": 57, "In 5s": 25, "Mn 3d": 8, "Y 4d": 4, "Te 5s": 1, "In 5p": 1, "the rest": 3}, "shares_within_0.3_eV_of_the_conduction_band_bottom_percent": {"Mn 3d": 39, "Y 4d": 38, "Te 5p": 8, "In 5p": 7, "Te 5s": 1, "the rest": 7}, "shares_of_the_highest_filled_state_percent": {"Te 5p": 62, "In 5s": 25, "Mn 3d": 8, "Te 5s": 2, "Y 4d": 1, "In 5p": 1, "the rest": 2}, "shares_of_the_lowest_empty_state_percent": {"Y 4d": 39, "Mn 3d": 34, "In 5p": 13, "Te 5p": 5, "the rest": 9}}, "ground_state": {"method": "r²SCAN+rVV10", "program": "our DFT code", "energy_above_hull_meV_per_atom": 31, "magnetic_order": "antiferromagnetic"}, "notes_on_the_results": {"notes": ["Part of Y 4d lies far down, among the s bands, which pull its lower mark down to −9.1 eV, and can pull its centre too, which comes out at −2.86 eV, so neither is given as a value.", "Part of In 5p lies far down, among the s bands, which pull its lower mark down to −11.0 eV, and can pull its centre too, which comes out at −4.22 eV, so neither is given as a value."]}, "run_times": {"this_property": ["Our DFT code, r²SCAN+rVV10 single point with density of states (48 atoms, 3×3×3 k-mesh, 140-point k-mesh for the density of states, spin-polarised): 12 min on 16 vCPUs (AMD EPYC)."]}}